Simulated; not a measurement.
{"formula": "Na2PtH6", "space_group": "Fm-3m", "property": "point defect", "of": {"defect": "Pt on Na's site"}, "method": {"name": "HSE06 supercell at one k-point, with the atoms held where r²SCAN left them after a search in PBEsol, and corrected for its size", "program": "VASP 6.6.1, with our DFT code for the band gap and the permittivities, and pydefect 0.10.1 for the correction"}, "notes": ["In such a compound of Pt, HSE06's gap may be too wide as well as too narrow, and the levels' depths err with it.", "The remaining notes are on the crystal's structure and ground state.", "The gap in r²SCAN is typically 20 to 30% too narrow, by our tests.", "With spin–orbit coupling a gap in r²SCAN is usually too narrow, so it needn't be nearer the real one than the gap without."], "caution": "Some of these results are doubtful; see the notes after them.", "structure": {"cell": {"a": 7.266}, "sites": [["Na", "8c", 0.25, 0.25, 0.25], ["Pt", "4a", 0, 0, 0], ["H", "24e", 0.2251, 0, 0]], "relaxed_in": "r²SCAN", "starting_structure": "a calculated one from the Materials Project"}, "values": {"host_band_gap_eV": 4.61, "stable_charges": null, "transition_levels": [{"charges": "+4/+2", "above_valence_band_eV": null, "below_conduction_band_eV": null}, {"charges": "+2/+1", "above_valence_band_eV": null, "below_conduction_band_eV": null}, {"charges": "+1/0", "above_valence_band_eV": 2.59, "below_conduction_band_eV": 2.02}, {"charges": "0/-1", "above_valence_band_eV": 3.19, "below_conduction_band_eV": 1.42}, {"charges": "-1/-2", "above_valence_band_eV": 4.57, "below_conduction_band_eV": 0.04}]}, "ground_state": {"method": "r²SCAN", "program": "our DFT code", "energy_above_hull_meV_per_atom": 0, "magnetic_order": "none"}, "notes_on_the_results": {"notes": ["Charges from +4 to −3 were calculated, in a supercell of 72 atoms whose images lie 10.3 Å apart. There, at one mean-value k-point, away from Γ, VASP relaxed 31 defect structures with PBEsol, and then, with r²SCAN, the best at each charge that the defect held. A relaxation stops, often at its first step in the second functional, once it is predicted to gain under 4 meV more in the first or 8 meV in the second, and that gain is counted. One that runs out of steps may have up to 50 meV left. The size correction (after Kumagai and Oba) uses a static permittivity of 6.6.", "VASP then ran HSE06 on eight of the defect's structures and on the perfect cell, with the atoms held. Those are the states that were stable in r²SCAN or might become so, with any other spin that lay lowest in PBEsol but that neither of the two could hold, and the hybrid hasn't tested any other charge. The valence-band top is the perfect cell's highest level, moved by r²SCAN's step from its k-point to the true top, and the gap of 4.6 eV is HSE06's by our DFT code. These values leave out spin–orbit coupling, which narrows the ground state's gap by 0.15 eV.", "The study in r²SCAN has these doubts. The closed shell at a charge of +3 came out unstable beside a stable open one, from whose structure it wasn't started. So a lower form or spin of it may have been missed, and its energy and levels aren't settled. A separate search, for the crystal's doping limits, found this defect lower, with a formation energy at the valence-band top of 0.41 eV at a charge of +3. So which charges are stable isn't settled, nor is any level or energy that this undercuts. The hybrid ran only on its structures, so a level beside a charge of +4, +3 and +2 isn't settled here either.", "As the Fermi level rises through the gap, the defect's charge seems to go from +4 to +2, then +1, then 0, then −1, then −2. (+4/+2) isn't settled, and came out 0.20 eV above the valence-band top and 4.41 eV below the conduction-band bottom. It takes more than one electron at once (negative U), and there the charge +3 lies 0.53 eV higher. (+2/+1) isn't settled, and came out 0.55 eV above the valence-band top and 4.06 eV below the conduction-band bottom. (+1/0) lies 2.59 eV above the valence-band top and 2.02 eV below the conduction-band bottom. (0/−1) lies 3.19 eV above the valence-band top and 1.42 eV below the conduction-band bottom. (−1/−2) lies 4.57 eV above the valence-band top and 0.04 eV below the conduction-band bottom.", "Counting from the valence-band top, the study from r²SCAN's energies, in the same gap, has (+4/+2) at 0.11 eV; (+2/+1) at 0.60 eV; (+1/0) at 2.30 eV; (0/−1) at 3.10 eV; (−1/−2) at 4.38 eV. Not all of that study's levels are settled.", "At a charge of +4, with one unpaired electron and 56% of the atoms' spin on one Pt, it has 8 H at 1.68 to 2.62 Å, where Na had 12 H at 2.58 Å (of which 4 H are now 3.04 to 3.39 Å away), and lies 0.7 Å off the site, and one H atom has moved 2.3 Å towards the defect's site. At a charge of +2, with one unpaired electron and 58% of the atoms' spin on one Pt, it has 5 H at 1.70 to 1.74 Å, where Na had 12 H at 2.58 Å (of which 7 H are now 2.91 to 3.70 Å away), and lies 1.1 Å off the site, and 2 H atoms have moved 1.0 Å towards the defect's site. At a charge of +1, it has 5 H at 1.69 to 2.24 Å, where Na had 12 H at 2.58 Å (of which 7 H are now 2.93 to 3.69 Å away), and lies 1.1 Å off the site, and 2 H atoms have moved 0.9 Å towards the defect's site. At a charge of 0, with one unpaired electron and 53% of the atoms' spin on one Pt, it has 6 H at 1.77 to 1.89 Å, where Na had 12 H at 2.58 Å (of which 9 H are now 3.92 to 5.47 Å away), and lies 3.1 Å off the site. At a charge of −1, it has 6 H at 1.83 to 1.93 Å, where Na had 12 H at 2.58 Å (of which 9 H are now 3.94 to 5.51 Å away), and lies 3.1 Å off the site.", "Where Pt has a partly filled d or f shell, its levels are less sure, since its structures and spins come from semilocal functionals, and a hybrid too can misplace such a shell. That near the valence-band top, and at so high a charge, (+4/+2) may not lie in the gap at all, given the error of the correction for the cell's size. That near the conduction-band bottom, and at so high a charge, (−1/−2) may not lie in the gap at all, given the error of the correction for the cell's size.", "Each charge's spin was chosen at a k-point that splits degenerate levels, and in PBEsol unless another came close there, so a higher one may be the true one. At a charge of 0 and −1 it has moved so far that it is really an interstitial beside a vacancy. Only the nearest neighbours are listed, so longer bonds may be left out."], "on_the_method": {"known_error": "This sort of defect wasn't checked systematically, but donors' levels deeper than 0.1 eV were 0.3 eV from measured ones on average, and anion vacancies' 0.5 eV."}}, "run_times": {"this_property": ["Our DFT code, r²SCAN single point (9 atoms, 5×5×5 k-mesh): 3 s on 4 vCPUs (Intel Xeon 6975P-C).", "Our DFT code, HSE06 single point with band energies (9 atoms, 4×4×4 k-mesh, bands at 1 k-point): 6 s on 16 vCPUs (Intel Xeon).", "Our DFT code, r²SCAN single point with band energies (9 atoms, 6×6×6 k-mesh, bands at 4 k-points): 5 s on 4 vCPUs (Intel Xeon).", "Our DFT code, r²SCAN DFPT Γ-point phonons, permittivity and Born charges with their ground state (9 atoms, 5×5×5 k-mesh, further k-points of its own for the field's response): 14 s on 4 vCPUs (Intel Xeon).", "pydefect, finite-size charge corrections, 42 runs: 1 to 3 s each on 4 vCPUs (AMD EPYC), summing to 1.7 min.", "Its runs, timed or not, include those on the perfect crystal, and the semilocal search for the defect's structures."]}}